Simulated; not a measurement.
{"formula": "LiPd2In", "space_group": "I4/mmm", "property": "relaxed structure and formation energy", "method": {"name": "r²SCAN", "program": "dft", "known_error": "On alloys and other crystals with few anions or none in our tests, it missed measured formation enthalpies by 0.05 eV per atom and volumes by 1.5% on average. Its competing phases and elements may have used any of our builds. Put on one zero, their energies agreed within 0.13 meV per atom in nine of ten, but about one magnetic run in fifty ended in another state."}, "notes": ["The hull is built from a list of measured and predicted phases of these elements, in the same method. Most of those were relaxed by a learned potential and then loosely by DFT, which in a few left the potential's cell as it was.", "In our tests the cohesive energies of 22 transition metals missed by 0.4 eV per atom on average, and a compound carries its elements' errors in proportion.", "The states at the Fermi level are averaged over about 0.1 eV.", "The formation energy is relative to bcc Li, fcc Pd (ferromagnetic in r²SCAN, unlike the real metal; the moments lower that metal by about 10 meV per Pd atom) and tetragonal In."], "caution": "Some of these results are doubtful; see the notes after them.", "values": {"formation_energy_eV_per_atom": -0.633, "energy_above_hull_meV_per_atom": 0, "cohesive_energy_eV_per_atom": 3.68, "band_gap_eV": 0.0, "states_at_fermi_level_per_eV_per_atom": 0.23, "unenhanced_sommerfeld_coefficient_mJ_per_K2_per_mol_of_atoms": 0.53, "density_g_per_cm3": 8.96, "volume_Å3_per_atom": 15.5, "magnetic_order": "none", "dimensions_of_bonding": 3, "is_polar": false, "nearest_neighbours_Å": {"Li–Pd": 2.74, "Pd–In": 2.74}, "neighbours": {"Li": "8 Pd at 2.74 Å and 4 In at 2.96 Å [cuboctahedron]", "Pd": "4 Li at 2.74 Å, 4 In at 2.74 Å and 4 Pd at 2.96 Å [cuboctahedron]", "In": "8 Pd at 2.74 Å and 4 Li at 2.96 Å [cuboctahedron]"}, "lowest_mixture_of_other_formulas": [{"formula": "Li2Pd3In", "space_group": "P-3m1", "share_of_atoms": 0.6, "formation_energy_eV_per_atom": -0.555, "structure_is_from": "Alexandria"}, {"formula": "LiPd4In3", "space_group": "I4/mmm", "share_of_atoms": 0.4, "formation_energy_eV_per_atom": -0.6, "structure_is_from": "Alexandria"}], "energy_above_that_mixture_meV_per_atom": -60}, "structure": {"cell": {"a": 4.18, "c": 7.095}, "sites": [["Li", "2a", 0, 0, 0], ["Pd", "4d", 0, 0.5, 0.25], ["In", "2b", 0, 0, 0.5]], "relaxed_in": "r²SCAN", "before_relaxation": {"source": "a calculated one from the Open Quantum Materials Database", "space_group": "I4/mmm", "cell": {"a": 4.219, "c": 7.155}, "sites": [["Li", "2a", 0, 0, 0], ["Pd", "4d", 0, 0.5, 0.25], ["In", "2b", 0, 0, 0.5]]}}, "notes_on_the_results": {"notes": ["DFT reaches this structure both by itself and after a learned potential has taken the relaxation's first steps. No distortion of lower symmetry was looked for, except any that an order of spins or orbitals brings, so the crystal may be unstable against one.", "Learned potentials relaxed some other structures of this formula and put them higher, and DFT didn't calculate them, so one may still be lower. The nearest is in space group Fm-3m, and is estimated to lie about 15 meV per atom higher.", "The relaxed crystal is itself among the listed phases, one built by analogy with a form of LiPd₂Tl.", "No lower state came from starting with parallel spins."]}, "run_times": {"relaxation_and_ground_state": ["The learned potential PET-MAD, first guess at the structure, which DFT may not use (4 atoms): 13 s on 4 vCPUs (AMD EPYC).", "r²SCAN single point, 5 runs (4 atoms): from 5 s (5×5×5 k-mesh, spin-polarised) to 10 s (128 k-points, spin-polarised) on 4 vCPUs (Intel Xeon), summing to 40 s.", "r²SCAN relaxation, 3 runs (4 atoms): from 9 s (600 k-points, 2 steps) to 14 s (245 k-points, 4 steps) on 4 vCPUs (Intel Xeon), summing to 37 s.", "r²SCAN relaxation (4 atoms, 3,456 k-points, 6 steps): 9 s on 16 vCPUs (Intel Xeon).", "r²SCAN single point with band energies (4 atoms, 800 k-points, bands at 301 k-points): 15 s on 4 vCPUs (Intel Xeon).", "Together these used 9.4 vCPU-minutes."]}}